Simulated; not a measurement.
{"formula": "Cr2MnPd9", "space_group": "P4/mmm", "property": "altermagnetism and spin splitting", "method": {"name": "r²SCAN", "program": "dft", "known_error": "Its classing of a given order agreed with a second analysis for all 137 antiferromagnets in our tests, so it is as sure as the calculated order and structure."}, "notes": ["The remaining notes are on the crystal's structure and ground state.", "r²SCAN puts the magnetic metals Cr, Fe and Co too low in energy beside many of their compounds, so one that has been made can seem unstable, most of all where that element is among its competing phases.", "r²SCAN can give a metal moments that are too large, or that the real one lacks, and can choose the wrong order."], "structure": {"cell": {"a": 3.894, "c": 11.694}, "sites": [["Cr", "2g", 0, 0, 0.3345], ["Mn", "1a", 0, 0, 0], ["Pd", "1c", 0.5, 0.5, 0], ["Pd", "2e", 0, 0.5, 0.5], ["Pd", "2h", 0.5, 0.5, 0.334], ["Pd", "4i", 0, 0.5, 0.1677]], "relaxed_in": "r²SCAN", "starting_structure": "a calculated one from the Alexandria database"}, "values": {"is_altermagnet": false, "largest_spin_moment_within_a_sphere_μB": 4.26}, "ground_state": {"method": "r²SCAN", "program": "dft", "energy_above_hull_meV_per_atom": 8, "magnetic_order": "antiferromagnetic"}, "notes_on_the_results": {"notes": ["In the calculated order, spins are opposed in all of the Cr–Cr pairs at 3.87 Å and in all at 3.89 Å. The real crystal's pattern can be another.", "It isn't an altermagnet, since a translation takes one spin's atoms to the other's, which makes the two spins' bands the same at every k-point. None of the orders that were searched is one."]}}